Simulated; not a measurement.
{"formula": "Hf2Co2Ir2ZnAl", "space_group": "P-4m2", "property": "a calculation that gave no result", "of": {"calculation": "magnetocrystalline anisotropy", "settings": {"functional": "r2SCAN", "self-consistent": false}}, "method": {"name": "magnetocrystalline anisotropy, for the crystal as relaxed in r²SCAN", "program": "dft"}, "notes": ["The remaining notes are on the crystal's structure and ground state.", "r²SCAN puts the magnetic metals Cr, Fe and Co too low in energy beside many of their compounds, so one that has been made can seem unstable, most of all where that element is among its competing phases.", "r²SCAN can give a metal moments that are too large, or that the real one lacks, and can choose the wrong order."], "structure": {"cell": {"a": 4.37, "c": 6.177}, "sites": [["Hf", "1a", 0, 0, 0], ["Hf", "1c", 0.5, 0.5, 0.5], ["Co", "2g", 0, 0.5, 0.2508], ["Ir", "2g", 0, 0.5, 0.7445], ["Zn", "1b", 0.5, 0.5, 0], ["Al", "1d", 0, 0, 0.5]], "relaxed_in": "r²SCAN", "starting_structure": "a calculated one from the Open Quantum Materials Database"}, "ground_state": {"method": "r²SCAN", "program": "dft", "energy_above_hull_meV_per_atom": 35, "magnetic_order": "antiferromagnetic"}, "notes_on_the_results": {"notes": ["The anisotropy is not settled, since the spins' response to spin–orbit coupling comes out unstable. An unstable response may be the method's fault, or the calculated collinear order may be no minimum."]}, "run_times": {"this_calculation": ["r²SCAN single point with force-theorem magnetic anisotropy, stopped by an error, 3 runs (16 atoms, 216 k-points, spin-polarised): 1.9 to 3.6 min each on 16 vCPUs (AMD EPYC), summing to 7.9 min."]}}